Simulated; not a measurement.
{"formula": "BaAg2SiTe3S", "space_group": "Cm", "property": "refractive index and optical absorption", "method": {"name": "r²SCAN+rVV10 by independent particles, moved to HSE06's gap, without excitons, local fields, phonons or spin–orbit coupling", "program": "dft", "known_error": "In our tests on 54 crystals with direct gaps over 1.2 eV, it missed the refractive index measured below the gap by 3% on average, while Abbe numbers were about a quarter too high, and absorption near the edge was often only half the measured."}, "notes": ["If p, d or f levels of Te form a band edge, spin–orbit coupling mixes them, which can brighten a weak or forbidden transition, though not one that parity forbids, and can shrink the spread between polarisations.", "The onsets share the error of HSE06's gap. In our tests on 80 compounds of Cu or Ag, HSE06 missed the measured gap by 0.35 eV on average, and was usually too narrow.", "Coordinates of k are in the reciprocal axes of the conventional cell.", "The remaining notes are on the crystal's structure and ground state.", "r²SCAN+rVV10 puts Cu's and Ag's filled d levels too high, so such a compound's gap is typically 0.6 to 1.1 eV too narrow, and can close."], "caution": "Some of these results are doubtful; see the notes after them.", "structure": {"cell": {"a": 8.87, "b": 10.448, "c": 6.552, "beta": 129.08}, "sites": [["Ag", "4b", 0, 0.24, 0], ["Ba", "2a", 0.4491, 0, 0.4528], ["Si", "2a", -0.0065, 0, 0.5405], ["Te", "2a", 0.6488, 0, 0.1205], ["Te", "4b", 0.1441, 0.1975, 0.5181], ["S", "2a", 0.0182, 0, 0.8829]], "relaxed_in": "r²SCAN+rVV10", "starting_structure": "a calculated one from the Open Quantum Materials Database"}, "values": {"refractive_index_at_long_wavelengths": 2.72, "electronic_permittivity": 7.42, "refractive_index_at_589_nm": 3.08, "refractive_index_at_589_nm_by_polarisation": {"at 20° from a": 2.84, "at 59° from c": 3.16, "along b": 3.21}, "birefringence_at_long_wavelengths": 0.254, "birefringence_at_589_nm": 0.369, "abbe_number": null, "onset_of_direct_absorption_at_1_per_μm_eV": 2.26, "onset_above_band_gap_eV": 0.99, "onset_of_direct_absorption_at_10_per_μm_eV": 2.81, "direct_absorption_at_589_nm_per_μm": 0.44, "efficiency_of_an_ideal_solar_cell_0.5_μm_thick_by_direct_absorption_percent": 10.8}, "ground_state": {"method": "r²SCAN+rVV10", "program": "dft", "energy_above_hull_meV_per_atom": 59, "magnetic_order": "none"}, "notes_on_the_results": {"notes": ["Every transition is moved up by 0.45 eV, which makes the least direct gap 1.27 eV, as in HSE06. That is also its band gap.", "The transition across r²SCAN+rVV10's least direct gap, at the zone-boundary point k = (1, 0, −0.5), is weak: its Kane energy 2|p|²/m is 0.02 eV, as a mean over polarisations. The first transition at that point whose mean Kane energy is 1 eV or more lies 1.79 eV higher.", "Direct absorption that is under 1 per μm, but can still matter in a thick piece, begins at the least direct gap of 1.27 eV.", "Some polarisation reaches 1 per μm at 2.23 eV, and at 2.41 eV all of them do, a spread of 0.19 eV. The first polarisation lies along b and the last at 8° from c, 90° apart.", "Up to 8 eV, the mean ε₂, smoothed, has a peak of 11 at 5.5 eV.", "Light of 589 nm lies above the direct gap, so the index there is the real part of a complex one, which we haven't tested and which can change fast with the wavelength. The mean index rises by 0.3774 from 656 to 486 nm, for an Abbe number of 5.5, which doesn't count, since the crystal absorbs at or near those wavelengths.", "Sunlight (AM1.5G) offers 36.9 mA/cm² above the band gap of 1.27 eV, of which a film 500 nm thick on a mirror, with no reflection at its front, absorbs 12.5. With only the radiative loss of a perfect absorber with that gap, a film's efficiency would be 10.8%."]}, "run_times": {"this_property": ["HSE06 single point with band energies (8 atoms, 60 k-points, bands at 3 k-points): 41 s on 16 vCPUs (AMD EPYC).", "HSE06 single point (8 atoms, 60 k-points): 54 s on 16 vCPUs (AMD EPYC).", "r²SCAN+rVV10 single point with independent-particle optics, 2 runs (8 atoms, 150 k-points): 63 s (1 k-point for the optics, 19 empty bands) and 10 min (47 empty bands) on 4 vCPUs (AMD EPYC).", "Together these used 70 vCPU-minutes."]}}